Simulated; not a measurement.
{"material": "CaAl₂ on 6H-SiC(000-1)", "family": "contacts to silicon carbide", "design": {"semiconductor": "6H-SiC", "face": "(000-1)", "contact": "CaAl2"}, "name": "CaAl₂ on 6H-SiC(000-1)", "semiconductor": "6H-SiC", "semiconductor_face": "(000-1)", "contact": "CaAl2", "contact_structure": "relaxed from COD 1010450", "contact_space_group": "Fd-3m", "spin": "none, so any magnetic order is left out", "terminating_element": null, "segregated_element": null, "method": "Periodic cells of alternating semiconductor and contact, each with two interfaces and its own orientation of the contact, which takes the strain. The learned potential PET-MAD chose each cell's endings and arrangement. Our DFT code then relaxed all but the semiconductor's middle in r²SCAN (PAW, 480 eV). A barrier joins r²SCAN's Fermi level to the bulk's HSE06 band edges through the electrostatic potential in that middle, with spin–orbit coupling in the valence edge. It is the named face's, and the interface energy is the mean of that face's and the opposite one's. The interface energy is against the bulk semiconductor and the strained contact, whose strain energy is the learned potential's, at the chemical potentials given, which are in the middle of any range that is left free, and against the pure element for any added atoms. That with no reservoir has each cell at the potentials that favour it least, of those that the two crystals allow. A relaxation has settled once its forces are under 0.12 eV/Å and the next step promises under 0.03 eV, or once they are under 0.35 eV/Å and two steps have gained under 0.03 eV.", "check_against_measurements": {"summary": "This method failed its comparison with measurements on such contacts. Against 8 published barriers of cleanly laid or reacted contacts on bare 6H-SiC, it was 0.39 eV off (root mean square), and 0.18 eV too high on average. Seven more, on oxygen-covered 3C-SiC, were 0.71 eV too low. Over all 15, the difference between two contacts was 0.51 eV off, which is worse than the 0.41 eV of predicting none, and had the right sign in only 12 of 23 pairs that differ by 0.2 eV or more. Most compounds, and interface energies, are unchecked. The calculated gaps are 0.11 to 0.14 eV under the measured ones in Hara's thesis (Kyoto University). So these values are this method's, and aren't known to be a real contact's.", "properties": {}}, "notes": ["with one cell, the barrier is that of the arrangement found, and another search could give a different one", "on this polar face the barrier is rough, as the potential's slope in the semiconductor's middle is followed in a straight line to the face", "every interface is clean and at 0 K; the search lets the outer 3 to 4 Å of each crystal mix, which for a reactive metal can take up most or all of the contact, as that may be only 11 Å thick", "the search is short and can miss the lowest arrangement, and the barriers have no image lowering or band bending", "the k-mesh is shifted to leave out the zone's centre, so states at a band's very edge aren't sampled; a negative barrier means that the Fermi level lies in the band, and its size is rough", "VASP supplied the band edges' small steps from the k-mesh to the true extrema, and the spin–orbit shift", "the search could add or remove outer atoms, so the element that meets the contact needn't be the one that usually ends this face"], "electron_barrier_eV": 1.25, "hole_barrier_eV": 1.66, "hse06_band_gap_eV": 2.91, "interface_energy_J_per_m2": 1.38, "interface_energy_with_no_reservoir_J_per_m2": 1.47, "values_are": "means over the cells", "cells_without_a_result": 0, "barrier_standard_error_eV": 0.27, "barrier_standard_error_is": "from the 0.27 eV by which such a contact's cells usually scatter", "chemical_potentials_against_the_elements_eV": {"Si": -0.36, "C": -0.36, "Ca": -0.55, "Al": -0.27}, "cells": [{"contact_face": "(111)", "contact_strains_percent": [-5.6, -5.6], "area_angstrom2": 24.6, "formula": "C27Al13Ca7Si27", "electron_barrier_eV": 1.25, "hole_barrier_eV": 1.66, "interface_energy_J_per_m2": 1.38, "rough_electron_barrier_at_the_opposite_face_eV": 0.79, "k_mesh": [6, 6, 1], "largest_force_eV_per_angstrom": 0.06, "relaxation_settled": true, "thickest_mixed_layer_angstrom": 0.0, "contact_atoms": 20, "contact_atoms_over_3.6_angstrom_from_the_semiconductors": 15, "structure_from_the_learned_potential": {"lattice_angstrom": [[4.615, 2.664, 0.0], [-4.615, 2.664, 0.0], [-0.001, -1.792, 39.089]], "species": ["Al", "Al", "Al", "Ca", "Al", "Ca", "Si", "Si", "Si", "C", "C", "C", "Si", "Si", "Si", "C", "C", "C", "Si", "Si", "Si", "C", "C", "C", "Si", "Si", "Si", "C", "C", "C", "Si", "Si", "Si", "C", "C", "C", "Si", "Si", "Si", "C", "C", "C", "Si", "Si", "Si", "C", "C", "C", "Si", "Si", "Si", "C", "C", "C", "Si", "Si", "Si", "C", "C", "C", "Al", "Ca", "Al", "Al", "Al", "Ca", "Al", "Ca", "Al", "Al", "Al", "Ca", "Al", "Ca"], "cartesian_positions_angstrom": [[-0.759, 4.89, -15.287], [-0.775, 2.236, -15.288], [1.528, 3.55, -15.282], [-3.075, 3.556, -13.363], [0.006, 3.558, -12.707], [-1.537, 0.893, -12.593], [0.044, 1.836, -10.395], [-1.512, 4.376, -10.398], [1.466, 4.451, -10.395], [-1.538, 0.89, -9.853], [1.538, 0.891, -9.769], [-0.002, 3.555, -9.685], [3.077, 3.555, -7.903], [-3.076, 3.554, -7.866], [0.0, 3.554, -7.827], [-1.544, 2.656, -7.255], [1.55, 2.665, -7.255], [-0.005, 0.012, -7.255], [-1.541, 2.66, -5.35], [-0.002, 0.006, -5.35], [1.546, 2.665, -5.35], [1.539, 0.888, -4.724], [-1.537, 0.888, -4.718], [0.001, 3.553, -4.73], [1.538, 0.888, -2.831], [-1.538, 0.888, -2.831], [0.0, 3.553, -2.831], [0.0, 1.776, -2.204], [1.538, 4.441, -2.204], [-1.538, 4.441, -2.204], [0.0, 1.776, -0.317], [1.538, 4.441, -0.317], [-1.538, 4.441, -0.317], [-1.538, 2.664, 0.307], [0.0, 0.0, 0.307], [1.538, 2.664, 0.307], [-1.538, 2.664, 2.2], [0.0, 0.0, 2.2], [1.538, 2.664, 2.2], [0.0, 1.776, 2.831], [1.538, 4.441, 2.831], [-1.538, 4.441, 2.831], [-0.0, 1.774, 4.717], [1.538, 4.439, 4.721], [-1.538, 4.439, 4.72], [1.536, 0.888, 5.348], [-1.536, 0.886, 5.348], [-0.001, 3.548, 5.348], [-1.534, 0.885, 7.235], [1.535, 0.888, 7.235], [-0.002, 3.545, 7.235], [1.548, 2.671, 7.859], [0.003, 5.311, 7.86], [-1.553, 2.664, 7.859], [0.021, 5.278, 9.756], [1.57, 2.702, 9.756], [-1.59, 2.667, 9.757], [-0.021, 3.488, 10.402], [1.497, 0.934, 10.403], [-1.474, 0.896, 10.405], [0.001, 1.775, 11.696], [3.075, 1.771, 12.358], [0.759, 0.442, 14.295], [-1.537, 1.77, 14.295], [0.763, 3.091, 14.301], [-1.542, 4.433, 16.02], [-3.08, 1.77, 16.675], [-0.004, 1.768, 17.3], [-2.311, 3.098, 19.062], [2.305, 3.1, 19.062], [-0.002, 4.433, 19.064], [-0.004, 1.768, 20.834], [-1.542, 4.433, 21.452], [1.535, 4.432, 22.076]]}, "structure_relaxed_in_r2scan": {"lattice_angstrom": [[4.615, 2.664, 0.0], [-4.615, 2.664, 0.0], [-0.019, -1.788, 39.058]], "species": ["Al", "Al", "Al", "Ca", "Al", "Ca", "Si", "Si", "Si", "C", "C", "C", "Si", "Si", "Si", "C", "C", "C", "Si", "Si", "Si", "C", "C", "C", "Si", "Si", "Si", "C", "C", "C", "Si", "Si", "Si", "C", "C", "C", "Si", "Si", "Si", "C", "C", "C", "Si", "Si", "Si", "C", "C", "C", "Si", "Si", "Si", "C", "C", "C", "Si", "Si", "Si", "C", "C", "C", "Al", "Ca", "Al", "Al", "Al", "Ca", "Al", "Ca", "Al", "Al", "Al", "Ca", "Al", "Ca"], "cartesian_positions_angstrom": [[-0.754, 4.887, -15.25], [-0.764, 2.233, -15.246], [1.535, 3.548, -15.244], [-3.078, 3.558, -13.34], [0.001, 3.554, -12.784], [-1.534, 0.89, -12.574], [0.054, 1.829, -10.405], [-1.518, 4.367, -10.403], [1.463, 4.462, -10.403], [-1.539, 0.889, -9.862], [1.538, 0.889, -9.744], [-0.0, 3.552, -9.687], [3.076, 3.554, -7.914], [-3.077, 3.554, -7.858], [-0.001, 3.554, -7.834], [-1.543, 2.656, -7.25], [1.548, 2.668, -7.249], [-0.008, 0.009, -7.25], [-1.541, 2.658, -5.352], [-0.005, 0.006, -5.352], [1.545, 2.666, -5.352], [1.538, 0.888, -4.723], [-1.539, 0.888, -4.716], [-0.0, 3.553, -4.728], [1.538, 0.888, -2.831], [-1.538, 0.888, -2.831], [0.0, 3.553, -2.831], [0.0, 1.776, -2.204], [1.538, 4.441, -2.204], [-1.538, 4.441, -2.204], [0.0, 1.776, -0.317], [1.538, 4.441, -0.317], [-1.538, 4.441, -0.317], [-1.538, 2.664, 0.307], [0.0, 0.0, 0.307], [1.538, 2.664, 0.307], [-1.538, 2.664, 2.2], [0.0, 0.0, 2.2], [1.538, 2.664, 2.2], [0.0, 1.776, 2.831], [1.538, 4.441, 2.831], [-1.538, 4.441, 2.831], [0.0, 1.776, 4.719], [1.539, 4.44, 4.723], [-1.538, 4.44, 4.722], [1.536, 0.89, 5.347], [-1.534, 0.888, 5.346], [-0.001, 3.549, 5.347], [-1.534, 0.888, 7.237], [1.538, 0.889, 7.238], [0.0, 3.549, 7.237], [1.549, 2.674, 7.859], [0.005, 5.315, 7.859], [-1.55, 2.666, 7.858], [0.021, 5.286, 9.756], [1.567, 2.701, 9.755], [-1.581, 2.668, 9.755], [-0.018, 3.491, 10.41], [1.5, 0.934, 10.409], [-1.475, 0.9, 10.413], [0.006, 1.772, 11.708], [3.076, 1.773, 12.313], [0.75, 0.446, 14.275], [-1.539, 1.777, 14.293], [0.757, 3.095, 14.277], [-1.551, 4.438, 16.014], [-3.088, 1.773, 16.681], [-0.007, 1.773, 17.254], [-2.319, 3.106, 19.045], [2.297, 3.105, 19.045], [-0.01, 4.439, 19.044], [-0.014, 1.774, 20.86], [-1.55, 4.436, 21.479], [1.53, 4.434, 22.034]]}}], "notes_on_the_results": {"notes": ["the search could add or remove atoms at the chemical potentials given, as if from a reservoir, and the interface energy includes what that gained; had the two crystals been their only source, with pure elements left over, the same cells would give 1.47 J/m², or less if those elements reacted in turn"]}, "run_times": ["structure search with the learned potential PET-MAD (74 atoms): 275 s on 16 vCPUs (AMD EPYC).", "r²SCAN relaxation in our DFT code (74 atoms): 91 s on 16 vCPUs (Intel Xeon).", "r²SCAN single point in our DFT code (74 atoms): 175 s on 16 vCPUs (Intel Xeon)."]}